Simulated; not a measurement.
{"formula": "Ba2Sr3Al6", "space_group": "P-6m2", "property": "relaxed structure and formation energy", "method": {"name": "r²SCAN", "program": "dft", "known_error": "On alloys and other crystals with few anions or none in our tests, it missed measured formation enthalpies by 0.05 eV per atom and volumes by 1.5% on average. Its competing phases and elements may have used one too. Put on one zero, their energies agreed within 0.13 meV per atom in nine of ten, but about one magnetic run in fifty ended in another state."}, "notes": ["A learned potential took the relaxation's first steps, and DFT finished it. No distortion of lower symmetry was looked for, except any that an order of spins or orbitals brings, so the crystal may be unstable against one.", "The hull is built from a list of measured and predicted phases of these elements, in the same method. Most of those were relaxed by a learned potential and then loosely by DFT, which in a few left the potential's cell as it was.", "The states at the Fermi level are averaged over about 0.1 eV.", "A label such as Sr1 counts that element's sites, in the structure's order.", "The formation energy is relative to bcc Ba, fcc Sr (ferromagnetic in r²SCAN, unlike the real metal; the moments lower it by about 8 meV per atom) and fcc Al.", "Our list of phases has no other structure of this formula, so none was compared."], "caution": "Some of these results are doubtful; see the notes after them.", "values": {"formation_energy_eV_per_atom": -0.264, "energy_above_hull_meV_per_atom": 17, "cohesive_energy_eV_per_atom": 3.08, "band_gap_eV": 0.0, "states_at_fermi_level_per_eV_per_atom": 0.65, "unenhanced_sommerfeld_coefficient_mJ_per_K2_per_mol_of_atoms": 1.53, "density_g_per_cm3": 3.48, "volume_Å3_per_atom": 30.33, "magnetic_order": "ferromagnetic", "kind_of_order_is_decided_in_this_method": false, "net_moment_μB_per_formula_unit": 0.18, "dimensions_of_bonding": 3, "is_polar": false, "nearest_neighbours_Å": {"Al–Al": 2.71, "Sr–Al": 3.42, "Ba–Al": 3.66}, "neighbours": {"Ba": "9 Al (3 at 3.66, 3 at 3.72 and 3 at 4.04 Å), 6 Sr (3 at 3.72 and 3 at 4.04 Å) and 1 Ba at 4.31 Å", "Sr1": "5 Al (3 at 3.42 and 2 at 3.46 Å) and 6 Ba at 4.04 Å", "Sr2": "10 Al (3 at 3.42, 6 at 3.51 and 1 at 3.62 Å), 3 Ba at 3.72 Å and 1 Sr at 3.76 Å", "Al1": "5 Sr (3 at 3.42 and 2 at 3.62 Å) and 6 Ba at 4.04 Å", "Al2": "3 Al at 2.71 Å, 4 Sr (3 at 3.42 and 1 at 3.46 Å) and 3 Ba at 3.66 Å", "Al3": "6 Al (2 at 2.71, 2 at 2.83 and 2 at 3.09 Å), 4 Sr at 3.51 Å and 2 Ba at 3.72 Å [icosahedron]"}, "lowest_mixture_of_other_formulas": [{"formula": "Sr4Al5", "space_group": "P6_3/mmc", "share_of_atoms": 0.477, "formation_energy_eV_per_atom": -0.282, "structure_is_by_analogy": true}, {"formula": "Ba4Al5", "space_group": "P6_3/mmc", "share_of_atoms": 0.409, "formation_energy_eV_per_atom": -0.292, "structure_is_from": "the Materials Project"}, {"formula": "Sr8Al7", "space_group": "P2_13", "share_of_atoms": 0.114, "formation_energy_eV_per_atom": -0.244, "structure_is_from": "the Materials Project"}], "energy_above_that_mixture_meV_per_atom": 17}, "structure": {"cell": {"a": 5.918, "c": 10.997}, "sites": [["Ba", "2g", 0, 0, 0.1961], ["Sr", "1c", "1/3", "2/3", 0], ["Sr", "2i", "2/3", "1/3", 0.3289], ["Al", "1e", "2/3", "1/3", 0], ["Al", "2h", "1/3", "2/3", 0.3143], ["Al", "3k", 0.1595, 0.8405, 0.5]], "relaxed_in": "r²SCAN", "before_relaxation": {"source": "a calculated one from the Open Quantum Materials Database", "space_group": "P-6m2", "cell": {"a": 5.939, "c": 10.936}, "sites": [["Ba", "2g", 0, 0, 0.197], ["Sr", "1c", "1/3", "2/3", 0], ["Sr", "2i", "2/3", "1/3", 0.3292], ["Al", "1e", "2/3", "1/3", 0], ["Al", "2h", "1/3", "2/3", 0.3133], ["Al", "3k", 0.1581, 0.8419, 0.5]]}}, "notes_on_the_results": {"notes": ["The relaxed crystal is itself among the listed phases, one from OQMD.", "The magnetic order is undecided, since the lowest states are too close to rank with confidence. DFT often gives a metal weak moments that the real one lacks, so this one's may not be real."]}, "run_times": {"relaxation_and_ground_state": ["The learned potential PET-MAD, first guess at the structure, which DFT may not use (11 atoms): 10 s on 4 vCPUs (Intel Xeon).", "r²SCAN single point, 5 runs (11 atoms): from 13 s (144 k-points, light settings) to 27 s (405 k-points) on 4 vCPUs (AMD EPYC), summing to 1.7 min.", "r²SCAN single point, 4 runs (spin-polarised): from 24 s (11 atoms, 405 k-points) to 36 s (22 atoms, 72 k-points, light settings) on 16 vCPUs (AMD EPYC), summing to 1.9 min.", "r²SCAN relaxation (11 atoms, 196 k-points, spin-polarised, 4 steps): 24 s on 16 vCPUs (AMD EPYC).", "r²SCAN single point with band energies (11 atoms, 405 k-points, bands at 84 k-points, spin-polarised): 40 s on 16 vCPUs (AMD EPYC).", "Together these used 55 vCPU-minutes."]}}